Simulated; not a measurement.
{"formula": "CsLiAg2Cl4", "space_group": "I-42m", "property": "orbital make-up of the electronic states", "method": {"name": "r²SCAN+rVV10, with Löwdin's projections of the states", "program": "our DFT code", "known_error": "In our tests on 61 crystals, our DFT code and VASP agreed within 0.05 eV on a centre and 1 point on a share nine times in ten, but another choice of orbitals often changes a share by 10 to 60% of itself, and typically moves a centre by 0.1 eV, or by 0.3 for an early metal's d and 0.7 for a metal's p."}, "notes": ["Our DFT code projects the states on free atoms' orbitals, made orthogonal by Löwdin's method, and our own script averages over energy, so counts and shares are approximate.", "A shell's centre is the mean energy of the middle 80% of its filled states, over all its element's atoms, and its marks are the means around their 10% and 90% points. Its count includes its share of the bonds, so a formally empty shell has one too.", "Energies are from the valence-band top, and states are counted down to −12 eV, or −17 for Cs 5p and Cl 3p. A shell may have gaps between its marks, so its centre is a mean and needn't be a level. Weight in a distant band can pull a mark far out, and the centre too.", "The shares of the highest filled and the lowest empty state are means over any states that are degenerate with them. Those within 0.3 eV can differ, since a flatter band nearby can outweigh that state.", "The empty d shell of Cs isn't projected on, so the other atoms' shares take in part of that weight.", "These states are calculated without spin–orbit coupling, which would split Cs 5p.", "The remaining notes are on the crystal's structure and ground state.", "r²SCAN+rVV10 puts Cu's and Ag's filled d levels too high, so such a compound's gap is typically 1 to 2 eV too narrow, and can close."], "caution": "Some of these results are doubtful; see the notes after them.", "values": {"filled_shells": {"Cs 5p": {"electrons_per_atom": 6.0, "centre_eV": -7.01, "lower_mark_eV": -7.1, "upper_mark_eV": -6.0}, "Ag 4d": {"electrons_per_atom": 9.9, "centre_eV": -2.26, "lower_mark_eV": -3.8, "upper_mark_eV": -1.0}, "Cl 3p": {"electrons_per_atom": 5.7, "centre_eV": -2.68, "lower_mark_eV": -4.1, "upper_mark_eV": -1.1}}, "shares_within_0.3_eV_of_the_valence_band_top_percent": {"Cl 3p": 50, "Ag 4d": 48, "the rest": 2}, "shares_within_0.3_eV_of_the_conduction_band_bottom_percent": {"Cl 3p": 6, "Ag 4d": 2, "the rest": 92}, "shares_of_the_highest_filled_state_percent": {"Cl 3p": 52, "Ag 4d": 46, "the rest": 1}, "shares_of_the_lowest_empty_state_percent": {"Cl 3p": 3, "Ag 4d": 2, "the rest": 95}}, "structure": {"cell": {"a": 6.934, "c": 8.631}, "sites": [["Cs", "2a", 0, 0, 0], ["Li", "2b", 0, 0, 0.5], ["Ag", "4d", 0, 0.5, 0.25], ["Cl", "8i", 0.1921, 0.1921, 0.3398]], "relaxed_in": "r²SCAN+rVV10", "starting_structure": "a calculated one from the Alexandria database"}, "ground_state": {"method": "r²SCAN+rVV10", "program": "our DFT code", "energy_above_hull_meV_per_atom": 53, "magnetic_order": "none"}, "notes_on_the_results": {"notes": ["The highest energy at which Cs 5p holds most of the states is −6.83 eV, and the next band begins 2.35 eV above that.", "The rest of the states lies in shells that aren't named, such as most elements' outer s, or in no orbital, as between the atoms. At the conduction-band bottom it is so large that the named shells are a poor description. Most metals' empty p shells aren't projected on, so their neighbours' counts and shares take in part of that weight."]}, "run_times": {"this_property": ["Our DFT code, r²SCAN+rVV10 single point with density of states (8 atoms, 5×5×5 k-mesh, 12×12×12 k-mesh for the density of states): 14 s on 16 vCPUs (AMD EPYC)."]}}